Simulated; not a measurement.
{"film": "amorphous Ga–Zn oxide (Ga:Zn = 1:2)", "defect": "one H in an oxygen vacancy", "method": "Plane-wave PAW DFT in VASP 6.6.1, with the potentials In_d, Ga_d_GW, Zn, O and H, at 450 eV, in a periodic amorphous cell of about 72 metal atoms, made self-consistent at the one k-point (¼, ¼, ¼). Each run begins with a rough one in PBEsol, which in a charged cell gives a BRMIX warning, as it starts from neutral atoms. Every run is a single point at a structure that r²SCAN relaxed in our DFT code, in a cell that a learned potential had quenched. A defect's structure is a minimum from a search about one site. It needn't be the lowest there, nor its charge the stable one. The cell has one defect for about 100 O, and a uniform background cancels any charge. Its O are matched to the perfect film's by the least movement, which also names any vacant site, and a distance from the defect is from the nearest of that site and its H. r²SCAN and LAK are meta-GGAs, and HSE06 is a screened hybrid. A quadrupole coupling, as NMR sees it, is C_Q = eQV_zz/h, where V_zz is the largest principal value in size of the electric field gradient at the nucleus, with the atoms at rest and no spin. η is that tensor's asymmetry, from 0 to 1, and near 1 the sign of C_Q means little. Q is 2.85783 for ²H, −25.58 for ¹⁷O, 772 for ¹¹⁵In, 107 for ⁷¹Ga and 122 for ⁶⁷Zn, in mb (Pyykkö, Mol. Phys. 116, 1328, 2018), the last good to 8%. The cores are frozen, so their polarisation is left out. The atoms described are any H, any hydroxyl's O, the nearest metal to any H on metal and, where electrons are trapped, the nearby metal or pair of metals whose spheres gain most s electrons in r²SCAN. Beside an H, those must also match the metals that hold the electrons in our DFT code. If that leaves no O or no metal, the most changed one is added, which is that within 4 Å whose 1s level the defect moves most, up or down. In, Ga and Zn count as bonded to O within 2.65, 2.35 and 2.5 Å, and to H within 2.45, 2.2 and 2.25, and H to O within 1.3.", "film's_making": "The film is modelled by 7 cubic, periodic and stoichiometric cells of 156 atoms, with no surface and no hydrogen of their own. A learned potential cooled each from a melt, at 30 K/ps from 1,900 to 700 K, at no pressure. Most compositions were cooled more slowly, but those like this one then tend to crystallise. 1 more of this film's cells was dropped for beginning to crystallise. r²SCAN relaxed the cells to zero pressure, though a cube keeps a shear stress of about 1 GPa, and aged them: it put a vacancy (neutral, and +2) or a proton at each O, or a hydride beside each metal atom, relaxed, undid that and relaxed again, and kept any form that was over 0.04 eV lower with no O–O or metal–metal bond. A wider search can still find lower ones. A sputtered or ALD film isn't made so, and its structure may differ.", "known_errors": "Against PySCF's r²SCAN with all electrons in 11 small molecules, the gradients at In, Ga and Zn were on average 10 to 12% too small with the usual potentials, and 2 to 4% with semicore ones, which free the next s and p shells. With either they were about 4% too small at O, and 3% too large at H. In four cells of amorphous InGaZnO₄, semicore potentials raised In's by 10%, Ga's by 9% and Zn's by 4%. No value here is corrected for that. In five defects' cells with the usual potentials, a cutoff of 600 eV or four k-points moved an element's in r²SCAN by under 1% on average. No larger cell was tried, and no second code has repeated a film.", "lab_check": "Against seven measured couplings of Zn, Ga and O in crystalline oxides and hydroxides, r²SCAN's median miss was 20%, which misses our bar of 15%, LAK's 20% and HSE06's 18%. r²SCAN's were 20 to 26% too small at three Ga, 43% at the one Zn, and up to 17% too large at three O. With semicore potentials, which we tried afterwards, its median miss was 18%. We found none at In or H, or in a film.", "series": "Quadrupole couplings: single H atoms in oxygen vacancies in amorphous Ga–Zn oxide (Ga:Zn = 1:2)", "cell": {"name": "cell 3, site 113", "atoms_with_no_defect": "Ga24 Zn48 O84", "side_Å": 12.61, "film's_density_g/cm³": 5.14}, "charge": "+1", "hydrogen_is": "H on metal", "metals_about_the_vacant_site_in_the_perfect_film": "GaZn3", "atoms_within_4_Å_of_the_defect_or_described_below,_by_their_numbers_in_this_cell,_xyz_in_Å": "the vacant site: -0.20 0.60 -0.38; H 155: 0.00 0.00 0.00; Zn 36: -1.42 -0.84 -0.02; Zn 54: -0.05 0.89 1.40; Zn 30: 2.01 -1.16 -0.65; O 102: -1.63 2.03 1.53; O 138: 1.10 -1.32 -2.29; O 108: -2.24 -0.95 -1.75; O 83: 1.90 -1.95 1.06; O 134: 0.99 2.75 1.23; O 91: 0.84 2.16 -2.69; Ga 0: -0.74 2.96 -2.19; O 145: 0.18 0.09 3.07; O 118: 3.06 0.43 -0.52; Zn 63: 2.43 1.70 -1.72; O 139: -1.56 -2.75 0.59; Zn 25: 0.26 -2.95 1.25; O 125: -2.97 -0.50 1.13; O 129: -2.30 2.01 -2.54; Ga 19: -0.72 3.54 1.12; O 82: -0.85 3.93 -0.65; Zn 60: -0.55 -1.76 -2.98; Ga 12: -2.35 0.23 -3.16; Zn 64: 1.64 -1.18 2.99; Ga 22: -3.24 1.22 1.68; O 106: -0.86 -0.08 -4.21", "about_this_form": ["The film doesn't go back once this defect is undone, so its changes include a lasting rearrangement."], "nuclei": [{"nucleus": "²H of atom 155", "is": "an H on metal", "neighbours_(and_how_many_O_each_metal_has)": "Zn at 1.65 Å (3 O), Zn at 1.66 Å (3 O); nearest O at 2.86 and 2.92 Å", "C_Q_MHz": {"r²SCAN": -0.047, "LAK": -0.048, "HSE06": -0.048}, "η": {"r²SCAN": 0.92, "LAK": 0.91, "HSE06": 0.92}}, {"nucleus": "¹⁷O of atom 82", "is": "the most changed O within 4 Å", "neighbours_(and_how_many_O_each_metal_has)": "Ga at 1.81 Å (4 O), Ga at 1.82 Å (4 O), Zn at 2.01 Å (4 O)", "from_the_defect_Å": 3.4, "in_the_perfect_film": "Ga at 1.84 Å (4 O), Ga at 1.84 Å (4 O), Zn at 2.00 Å (4 O)", "moved_from_there_Å": 0.26, "in_the_perfect_film_in_r²SCAN": {"C_Q_MHz": 5.61, "η": 0.46}, "C_Q_MHz": {"r²SCAN": 4.65, "LAK": 4.35, "HSE06": 4.83}, "η": {"r²SCAN": 0.78, "LAK": 0.79, "HSE06": 0.8}}, {"nucleus": "⁶⁷Zn of atom 36", "is": "the nearest metal to an H on metal", "neighbours": "O at 1.92, 1.96 and 2.00 Å; H at 1.65 Å; nearest metal Zn at 2.62 Å", "from_the_defect_Å": 1.65, "in_the_perfect_film": "O at 1.92, 1.93, 1.99 and 2.05 Å; nearest metal Zn at 2.78 Å", "moved_from_there_Å": 0.19, "in_the_perfect_film_in_r²SCAN": {"C_Q_MHz": 24.3, "η": 0.53}, "C_Q_MHz": {"r²SCAN": 13.0, "LAK": 13.3, "HSE06": 13.6}, "η": {"r²SCAN": 0.18, "LAK": 0.21, "HSE06": 0.26}}], "other_atoms_within_4_Å": {"columns": "the atom (and its neighbours), its distance from the defect in Å, C_Q in MHz in the perfect film in r²SCAN, the same here in r²SCAN, LAK and HSE06, and η here in r²SCAN", "rows": ["Zn 54 (3 O and 1 H, was 4 O) 1.66 -28.3 25.3 25.8 26.1 0.68", "Zn 30 (4 O) 2.41 18.3 42.7 43.5 43.7 0.27", "O 102 (Ga2Zn) 2.78 -5.17 5.24 4.82 5.44 0.84", "O 138 (GaZn2) 2.86 5.24 5.20 4.77 5.39 0.19", "O 108 (GaZn3) 2.91 -3.41 3.44 3.20 -3.59 0.96", "O 83 (Zn4) 2.92 -2.02 1.81 1.72 1.86 0.28", "O 134 (GaZn3) 2.93 4.88 4.44 4.10 4.64 0.31", "O 91 (GaZn3) 2.97 2.93 -3.69 -3.47 -3.84 0.83", "Ga 0 (4 O) 3.02 13.0 16.8 16.7 17.5 0.60", "O 145 (GaZn2) 3.08 4.29 3.91 3.63 4.07 0.90", "O 118 (Zn3) 3.14 4.12 -4.04 -3.77 4.21 0.99", "Zn 63 (4 O) 3.14 -25.5 -36.5 -37.0 -38.4 0.72", "O 139 (Zn4) 3.22 2.91 2.72 2.51 2.84 0.85", "Zn 25 (4 O) 3.22 -15.6 -16.1 -16.4 -17.0 0.46", "O 125 (GaZn2) 3.22 4.33 -3.30 -3.02 -3.49 0.83", "O 129 (Ga3) 3.33 5.85 5.99 5.49 6.25 0.30", "Ga 19 (4 O) 3.34 12.0 13.7 13.7 14.2 0.62", "Zn 60 (4 O) 3.51 37.8 -39.4 -39.5 -41.6 0.70", "Ga 12 (4 O) 3.54 -9.5 8.9 9.0 9.5 0.88", "Zn 64 (5 O) 3.61 14.7 14.7 14.8 14.6 0.36", "Ga 22 (4 O) 3.73 -13.4 -11.8 -11.8 -12.4 0.83", "O 106 (GaZn3) 3.95 -2.52 -2.92 -2.72 -3.09 0.68"]}, "run_times": ["r²SCAN ground state, with core levels and field gradients, in VASP, 2 runs (156 atoms): 485 to 528 s each on 16 vCPUs (AMD EPYC).", "LAK ground state, with core levels and field gradients, in VASP (156 atoms): 560 s on 16 vCPUs (AMD EPYC).", "HSE06 ground state, with core levels and field gradients, in VASP (156 atoms): 2,644 s on 16 vCPUs (AMD EPYC)."]}